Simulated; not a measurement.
{"formula": "K2TeOF4", "space_group": "Cmcm", "property": "surface energy and band edges", "of": {"face": "(0 0 1)", "termination": "2 F, with K2TeO at 1.43 Å beneath it as cut"}, "method": {"name": "r²SCAN on a slab, with HSE06 for the band edges that are marked so", "program": "dft", "known_error": "In our tests on ten faces, ionisation energies were on average 0.4 eV off in HSE06 and 0.8 in r²SCAN, and up to 1.1 and 1.7 too low (MgO), and seven faces' affinities 0.3 and 0.4 eV off on average, and up to 0.9 and 1.2; the surface energy is untested."}, "notes": ["The band edges are the crystal's own, and leave out the face's states in the gap.", "The cut breaks 19.0 K–F (2.58 to 3.03 Å) and 4.7 K–O (3.32 Å) bonds per nm², for the two new faces together.", "The slab is bare and stoichiometric. A learned potential (PET-OMat) chose its cut and starting positions, from which r²SCAN relaxed it, with its middle held. A reconstruction may have been missed.", "The values leave out spin–orbit coupling.", "The remaining notes are on the crystal's structure and ground state.", "The gap of a halide in r²SCAN is typically 25 to 35% too narrow, by our tests."], "caution": "Some of these results are doubtful; see the notes after them.", "values": {"surface_energy_J_per_m2": null, "ionisation_energy_eV": 7.21, "electron_affinity_eV": 1.74, "ionisation_energy_hse06_eV": 7.97, "electron_affinity_hse06_eV": 1.51, "gap_at_face_eV": 5.09, "filled_surface_states_above_valence_top_eV": 0.38, "tensile_surface_stress_averaged_over_directions_N_per_m": -0.1, "outer_atoms_move_out_from_slab_middle_A": {"F": -0.49}}, "structure": {"cell": {"a": 6.257, "b": 13.48, "c": 6.638}, "sites": [["K", "4c", 0, 0.0616, 0.25], ["K", "4c", 0, 0.7463, 0.25], ["Te", "4c", 0, 0.3943, 0.25], ["O", "4c", 0, 0.2612, 0.25], ["F", "16h", 0.2401, 0.3892, 0.0346]], "relaxed_in": "r²SCAN", "starting_structure": "a calculated one from the Materials Project", "slab": {"atoms": 48, "thickness_A": 19.9, "surface_cell": {"a": 6.26, "b": 7.43, "gamma": 114.9}}}, "ground_state": {"method": "r²SCAN", "program": "dft", "energy_above_hull_meV_per_atom": 9, "magnetic_order": "none"}, "notes_on_the_results": {"notes": ["Relaxed in a learned potential, the crystal would itself distort in this face's cell. That may have lowered the surface energy by up to 0.10 J/m², so it isn't given as a value. The slab's free planes may have distorted too, so its other values are less sure."]}, "run_times": {"this_property": ["The learned potential PET-OMat, first guess at the structure, which DFT may not use (16 atoms): 8 s on 4 vCPUs (Intel Xeon).", "The learned potential PET-OMat, screening and relaxations of candidate slabs, 3 runs (at most 128 atoms): from 1.8 min (1 face) to 15 min (13 faces) on 16 vCPUs (AMD EPYC), summing to 22 min.", "r²SCAN relaxation in a fixed cell, 6 runs (9 k-points, cell with vacuum): from 17 s (32 atoms, 7 steps) to 40 s (48 atoms, 6 steps) on 16 vCPUs, summing to 2.8 min.", "r²SCAN single point, 7 runs: from 19 s (16 atoms, 4×4×4 k-mesh) to 55 s (48 atoms, 4 k-points, cell with vacuum) on 4 vCPUs (Intel Xeon), summing to 3.9 min.", "r²SCAN single point, 5 runs (16 k-points, cell with vacuum): from 14 s (32 atoms) to 38 s (80 atoms) on 16 vCPUs, summing to 2.4 min.", "r²SCAN single point with band energies, 3 runs (16 k-points, cell with vacuum): from 28 s (48 atoms, bands at 13 k-points) to 62 s (80 atoms, bands at 15 k-points) on 16 vCPUs, summing to 2.3 min.", "r²SCAN single point with band energies, 2 runs (16 atoms, bands at 1 k-point): 9 s (3×3×3 k-mesh) and 11 s (36 k-points) on 4 vCPUs (Intel Xeon).", "HSE06 single point with band energies (16 atoms, 3×3×3 k-mesh, bands at 5 k-points): 17 s on 16 vCPUs (Intel Xeon).", "HSE06 single point, 3 runs (4 k-points, cell with vacuum): from 16 s (32 atoms) to 66 s (48 atoms) on 16 vCPUs, summing to 98 s.", "Together these used 8.7 vCPU-hours.", "These runs were for 3 cuts of its faces together."]}}